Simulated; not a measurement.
{"formula": "Sr4BiPO", "space_group": "I4mm", "property": "surface energy and band edges", "of": {"face": "(0 0 1)", "terminations": ["Sr, with P at 0.58 Å beneath it as cut", "Sr, with Bi at 0.88 Å beneath it as cut"]}, "method": {"name": "r²SCAN+rVV10 on a slab", "program": "dft"}, "notes": ["The cut breaks 4.2 Sr–Bi (3.36 Å) and 4.2 Sr–P (3.06 Å) bonds per nm², for the two new faces together.", "The slab's two sides differ, so its energy and stress are their means, and any pair of numbers is in the order of the terminations.", "The slab is bare and stoichiometric. A learned potential (PET-OMat) chose its cut.", "The values leave out spin–orbit coupling.", "The remaining notes are on the crystal's structure and ground state.", "Without spin–orbit coupling, the gap in r²SCAN+rVV10 of a compound of Pb, Bi or Po can be far wider than the real one, as it is in PbTe and Bi₂Te₃.", "With spin–orbit coupling a gap in r²SCAN+rVV10 is usually too narrow, so it needn't be nearer the real one than the gap without."], "caution": "Some of these results are doubtful; see the notes after them.", "structure": {"cell": {"a": 4.863, "c": 17.161}, "sites": [["Sr", "2a", 0, 0, 0], ["Sr", "2a", 0, 0, 0.3554], ["Sr", "4b", 0, 0.5, 0.1578], ["Bi", "2a", 0, 0, 0.8043], ["P", "2a", 0, 0, 0.5336], ["O", "2a", 0, 0, 0.142]], "relaxed_in": "r²SCAN+rVV10", "starting_structure": "a calculated one from the Alexandria database", "slab": {"atoms": 21, "thickness_A": 25.7, "surface_cell": {"a": 4.86, "b": 4.86, "gamma": 90.0}}}, "values": {"mean_surface_energy_J_per_m2": null, "ionisation_energy_eV": null, "electron_affinity_eV": null}, "ground_state": {"method": "r²SCAN+rVV10", "program": "dft", "energy_above_hull_meV_per_atom": 3, "magnetic_order": "none"}, "notes_on_the_results": {"notes": ["Those differ slightly, which adds to the error of any difference between the runs, and can by itself fail a check.", "As cut, the slab has an electric field inside, from a polar cut or from charge that passes between its sides, and it wasn't relaxed. Another termination of this face needn't have one. Such a field tilts a slab's levels, and makes its energy depend on its thickness. So its figures are unreliable, and none is given as a value."], "on_the_method": {"known_error": "None applies, since it gives no value."}}, "run_times": {"this_property": ["The learned potential PET-OMat, first guess at the structure, which DFT may not use (7 atoms): 6 s on 4 vCPUs (AMD EPYC).", "The learned potential PET-OMat, screening and relaxations of candidate slabs, 5 runs (at most 128 atoms): from 30 s (1 face) to 2.2 min (13 faces) on 16 vCPUs, summing to 4.8 min.", "r²SCAN+rVV10 single point (21 atoms, 25 k-points, cell with vacuum): 89 s on 4 vCPUs (AMD EPYC).", "r²SCAN+rVV10 single point (21 atoms, 144 k-points, cell with vacuum): 89 s on 16 vCPUs (AMD EPYC).", "r²SCAN+rVV10 single point, 6 runs: from 9 s (7 atoms, 63 k-points) to 30 s (28 atoms, 4 k-points, cell with vacuum) on 4 vCPUs (AMD EPYC), summing to 1.7 min.", "r²SCAN+rVV10 single point, 16 runs: from 20 s (28 atoms, 9 k-points, cell with vacuum) to 6.7 min (84 atoms, 30 k-points, cell with vacuum) on 16 vCPUs, summing to 23 min.", "r²SCAN+rVV10 relaxation in a fixed cell, 5 runs (cell with vacuum, 6 steps): from 28 s (28 atoms, 6 k-points) to 2.4 min (56 atoms, 24 k-points) on 16 vCPUs (AMD EPYC), summing to 5.0 min.", "r²SCAN+rVV10 single point with band energies (42 atoms, 9 k-points, bands at 17 k-points, cell with vacuum): 81 s on 16 vCPUs (AMD EPYC).", "r²SCAN+rVV10 single point with band energies, 2 runs (7 atoms, bands at 1 k-point): 8 s (75 k-points) and 9 s (72 k-points) on 4 vCPUs (AMD EPYC).", "HSE06 single point (7 atoms, 72 k-points): 12 s on 16 vCPUs (AMD EPYC).", "HSE06 single point, 2 runs (cell with vacuum): 45 s (28 atoms, 4 k-points) and 3.4 min (35 atoms, 10 k-points) on 16 vCPUs (AMD EPYC).", "Together these used 11 vCPU-hours.", "These runs were for 6 cuts of its faces together."]}}